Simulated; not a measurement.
{"formula": "Ni2FeO2(BO3)", "space_group": "Pbam", "property": "dielectric response", "method": {"name": "r²SCAN+U (U = 2.4 eV on Ni and 2.5 eV on Fe) finite displacements for the vibrations and the Born charges, by forces and Berry phases, and HSE06 perturbation theory for the electronic permittivity, at 0 K, in its magnetic order", "program": "dft", "known_error": "In our tests of this method on magnetic insulators in which HSE06 gave a value, most of them with a U, the electronic permittivity was typically 5% from the measured one (12 crystals, whose mean errors reached 10%), and the static one typically 7% (15, many measured at room temperature, whose mean errors reached 21%)."}, "notes": ["The indices and the reflectance, at normal incidence, hold well below the gap and above the vibrations, and the polarisability is by Clausius and Mossotti's relation. A single permittivity is a mean over directions, and the single index and the reflectance follow from the mean electronic permittivity. The principal indices are listed lowest first, and the birefringence is their spread.", "Tensors have x along a and y in the plane of a and b, and a Born tensor is that of the atom at its site's listed position, with a row for each direction of the field. An element's sites are numbered in the structure's order.", "The listed frequencies are harmonic, at Γ and transverse, with each degenerate set given once. Stability away from Γ wasn't calculated.", "The remaining notes are on the crystal's structure and ground state.", "In our tests on oxides, the gap in r²SCAN with a U missed measured ones by 0.5 eV on average, and was about as often too wide as too narrow.", "r²SCAN+U can choose the wrong magnetic order, or give one to a crystal that really has none."], "caution": "Some of these results are doubtful; see the notes after them.", "structure": {"cell": {"a": 9.234, "b": 12.253, "c": 3.001}, "sites": [["Ni", "2a", 0, 0, 0], ["Ni", "2d", 0, 0.5, 0.5], ["Ni", "4g", -0.0004, 0.2827, 0], ["Fe", "4h", 0.2385, 0.8857, 0.5], ["B", "4h", 0.2264, 0.14, 0.5], ["O", "4g", 0.1063, 0.8558, 0], ["O", "4g", 0.1168, 0.4235, 0], ["O", "4h", 0.1247, 0.641, 0.5], ["O", "4h", 0.1513, 0.2376, 0.5], ["O", "4h", 0.1502, 0.0426, 0.5]], "relaxed_in": "r²SCAN+U (U = 2.4 eV on Ni and 2.5 eV on Fe)", "starting_structure": "a measured one from the Crystallography Open Database"}, "values": {"static_permittivity": 11.6, "electronic_permittivity": 4.4, "ionic_permittivity": 7.19, "refractive_index": 2.1, "principal_refractive_indices": [2.039, 2.123, 2.127], "birefringence": 0.088, "reflectance_below_the_gap": 0.125, "electronic_polarisability_Å3_per_formula_unit": 10.8, "static_permittivity_tensor": [[10.3, 0, 0], [0, 9.22, 0], [0, 0, 15.3]], "electronic_permittivity_tensor": [[4.51, 0, 0], [0, 4.16, 0], [0, 0, 4.52]], "born_charges_e": [{"site": "Ni1", "mean": 2.02, "tensor": [[2.44, -0.43, 0], [-0.04, 1.68, 0], [0, 0, 1.94]]}, {"site": "Ni2", "mean": 2.13, "tensor": [[1.94, 0.01, 0], [-0.04, 2.24, 0], [0, 0, 2.22]]}, {"site": "Ni3", "mean": 2.14, "tensor": [[2.28, 0.17, 0], [0.08, 2.09, 0], [0, 0, 2.05]]}, {"site": "Fe", "mean": 3.67, "tensor": [[3.3, -0.18, 0], [-0.37, 3.06, 0], [0, 0, 4.66]]}, {"site": "B", "mean": 2.36, "tensor": [[3.05, -0.13, 0], [0.11, 3.36, 0], [0, 0, 0.67]]}, {"site": "O1", "mean": -2.14, "tensor": [[-2.05, -0.04, 0], [-0.16, -1.81, 0], [0, 0, -2.56]]}, {"site": "O2", "mean": -2.25, "tensor": [[-2.15, 0.18, 0], [0.21, -1.68, 0], [0, 0, -2.91]]}, {"site": "O3", "mean": -1.89, "tensor": [[-2.75, -0.05, 0], [0.06, -1.64, 0], [0, 0, -1.27]]}, {"site": "O4", "mean": -2.0, "tensor": [[-1.95, 0.59, 0], [0.33, -2.68, 0], [0, 0, -1.38]]}, {"site": "O5", "mean": -1.97, "tensor": [[-1.92, -0.33, 0], [-0.47, -2.65, 0], [0, 0, -1.33]]}], "infrared_active_frequencies_cm-1": [121, 122, 144, 148, 156, 162, 173, 175, 200, 207, 225, 243, 248, 261, 277, 291, 297, 308, 316, 321, 323, 344, 348, 357, 374, 377, 397, 425, 435, 448, 464, 465, 522, 527, 609, 617, 631, 640, 649, 660, 695, 947, 952, 1220, 1239, 1285, 1295], "permittivity_that_each_adds": [0.0, 0.29, 0.01, 0.07, 0.74, 0.0, 0.0, 0.0, 0.01, 0.02, 0.06, 0.05, 0.03, 0.91, 0.03, 0.38, 0.01, 0.01, 0.02, 0.0, 0.83, 0.16, 0.15, 0.01, 0.0, 0.89, 0.5, 0.66, 0.0, 0.36, 0.15, 0.19, 0.07, 0.02, 0.03, 0.02, 0.01, 0.0, 0.0, 0.0, 0.08, 0.0, 0.0, 0.2, 0.15, 0.03, 0.02], "other_optical_frequencies_cm-1": [71, 90, 101, 124, 126, 128, 148, 156, 159, 173, 174, 179, 203, 235, 242, 250, 254, 275, 279, 280, 287, 297, 304, 304, 308, 310, 312, 324, 341, 363, 366, 371, 383, 397, 417, 418, 423, 428, 434, 478, 498, 540, 565, 585, 613, 631, 633, 657, 658, 693, 694, 694, 947, 949, 1234, 1284, 1301, 1328], "highest_polar_longitudinal_frequency_cm-1": 1338}, "ground_state": {"method": "r²SCAN+U", "program": "dft", "energy_above_hull_meV_per_atom": 0, "magnetic_order": "ferrimagnetic"}, "notes_on_the_results": {"notes": ["Perturbation theory here doesn't take r²SCAN with spin, so the electronic permittivity is HSE06's, on the same structure. The field's k-mesh was a little too coarse. So HSE06's response is corrected by half of the change that PBEsol+U shows from that mesh to a converged one, since HSE06's electronic permittivity changed by about that share in our tests. Uncorrected, the mean electronic permittivity is 4.37.", "Of the 7.19 that the ions add to the mean permittivity, 0.91 comes from the vibration at 261 cm⁻¹ (kinetic energy 74% O and 17% Ni), 0.89 from that at 377 cm⁻¹ (69% O, 16% Fe and 10% Ni) and 0.83 from that at 323 cm⁻¹ (56% O and 33% Ni). The lowest vibration that adds 0.1 or more is at 122 cm⁻¹ (68% Ni, 21% O and 11% Fe), and adds 0.29. The polar vibrations' mean frequency, weighted by what each adds and taken over inverse squares, is 264 cm⁻¹.", "The lowest optical vibration's kinetic energy is 47% Ni, 27% O and 26% Fe, and the highest one's 72% B and 28% O.", "The structure's symmetry forbids piezoelectricity.", "For comparison, the crystal was relaxed again and calculated wholly in PBEsol, with a U of 3.5 eV on Fe and 6.2 eV on Ni. Its volume there is 0.1% smaller. That gives a mean electronic permittivity of 5.15 and a static one of 13.2, with the lowest vibration at 69 cm⁻¹. That relaxation, and any run in PBEsol with phonons or Berry phases, count in this record's times, but not in its values."]}, "run_times": {"this_property": ["r²SCAN+U finite-difference Γ-point phonons with their ground state (36 atoms, 60 k-points, spin-polarised): 38 min on 16 vCPUs (AMD EPYC).", "r²SCAN+U single point with Berry-phase polarisation, 37 runs (36 atoms, 120 k-points, spin-polarised): 4.4 to 13 min each on 16 vCPUs, summing to 4.9 h.", "HSE06 single point (36 atoms, 12 k-points, spin-polarised): 50 s on 16 vCPUs (AMD EPYC).", "HSE06 DFPT permittivity and Born charges with their ground state (36 atoms, 12 k-points, spin-polarised): 50 min on 32 vCPUs (AMD EPYC).", "PBEsol+U single point (36 atoms, 28 k-points, spin-polarised): 37 s on 4 vCPUs (AMD EPYC).", "PBEsol+U single point, 2 runs (36 atoms, 108 k-points, spin-polarised): 25 to 27 s each on 16 vCPUs (AMD EPYC).", "PBEsol+U single point with band energies, 4 runs (36 atoms, 108 k-points, spin-polarised): from 27 s (bands at 16 k-points) to 42 s (bands at 66 k-points) on 16 vCPUs (AMD EPYC), summing to 2.3 min.", "PBEsol+U DFPT permittivity and Born charges with their ground state (36 atoms, 12 k-points, spin-polarised): 4.1 min on 16 vCPUs (AMD EPYC).", "PBEsol+U DFPT permittivity and Born charges with their ground state (36 atoms, 60 k-points, 192-point k-mesh for the field's response in a reduced basis, spin-polarised): 8.7 min on 32 vCPUs (AMD EPYC).", "PBEsol+U relaxation (36 atoms, 28 k-points, spin-polarised, 5 steps): 20 s on 16 vCPUs (AMD EPYC).", "PBEsol+U DFPT Γ-point phonons, permittivity and Born charges with their ground state (36 atoms, 60 k-points, 192-point k-mesh for the field's response in a reduced basis, spin-polarised): 58 min on 32 vCPUs (AMD EPYC).", "Together these used 153 vCPU-hours."]}}